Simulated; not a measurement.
{"formula": "CO2", "space_group": "Pa-3", "property": "relaxed structure and formation energy", "method": {"name": "r²SCAN+rVV10", "program": "dft", "known_error": "On crystals of molecules or chains in our tests, it missed measured formation enthalpies by 0.07 eV per atom and volumes by 3% on average. Its competing phases and elements may have used any of our builds. Put on one zero, their energies agreed within 0.13 meV per atom in nine of ten, but about one magnetic run in fifty ended in another state."}, "notes": ["A learned potential took the relaxation's first steps, and DFT finished it. No distortion of lower symmetry was looked for, except any that an order of spins or orbitals brings, so the crystal may be unstable against one.", "The hull is built from a list of measured and predicted phases of these elements, in the same method. Most of those were relaxed by a learned potential and then loosely by DFT, which in a few left the potential's cell as it was.", "The cohesive energy is relative to free atoms, and not to free molecules.", "The formation energy is relative to graphite and O₂ molecules.", "In a crystal of molecules, the gap in r²SCAN+rVV10 was typically 35 to 45% narrower than by G₀W₀ in our tests."], "values": {"formation_energy_eV_per_atom": -1.384, "energy_above_hull_meV_per_atom": 0, "cohesive_energy_eV_per_atom": 5.85, "band_gap_eV": 7.51, "gap_is_direct": true, "least_direct_gap_eV": 7.51, "density_g_per_cm3": 1.81, "volume_Å3_per_atom": 13.43, "magnetic_order": "none", "dimensions_of_bonding": 0, "is_polar": false, "nearest_neighbours_Å": {"C–O": 1.16}, "neighbours": {"C": "2 O at 1.16 Å (180° apart)", "O": "1 C at 1.16 Å"}, "lowest_mixture_of_other_formulas": [{"formula": "C3O7", "space_group": "P-1", "share_of_atoms": 0.952, "formation_energy_eV_per_atom": -1.226}, {"formula": "C", "share_of_atoms": 0.048}], "energy_above_that_mixture_meV_per_atom": -217}, "measured": ["Measured at 150 K: a = 5.624 Å (Simon and Peters, Acta Crystallographica B, 1980; COD 9007643). The relaxed volume is 9.4% smaller. In the measured cell, the relaxed fractional coordinates put every atom within 0.05 Å of its measured place.", "The measured isotropic Poisson's ratio is 0.26, at 80 K, from the speeds of sound (assessed by Arakawa and Krijt, arXiv:2102.06683, 2021).", "The measured longitudinal speed of sound is 2.9 km/s, at 80 K (quoted by Arakawa and Krijt, arXiv:2102.06683, 2021).", "The measured transverse speed of sound is 1.65 km/s, at 80 K (quoted by Arakawa and Krijt, arXiv:2102.06683, 2021).", "The measured refractive index is 1.4, for light of 670 nm, at 70 K, by laser interferometry, on a film (Loeffler et al., The Astrophysical Journal, 2016).", "The measured lattice energy is 28.4 kJ/mol, with the vibrations' calculated share taken off, from the sublimation enthalpy (assessed by Zen et al., arXiv:1802.09781, 2018).", "The measured enthalpy of sublimation is 24.6 kJ/mol, a mean of measurements corrected to that temperature, at 298.15 K (quoted by Zen et al., arXiv:1802.09781, 2018).", "Measured: density 1.627 g/cm³ (solid, 143 K).", "Measured: density 1.56 g/cm³ (cubic, 194 K).", "Measured: density 1.56 g/cm³ (solid, solid).", "Measured: volume 14.82 Å³/atom (150 K, diffraction)."], "structure": {"cell": {"a": 5.442}, "sites": [["C", "4a", 0, 0, 0], ["O", "8c", 0.1231, 0.1231, 0.1231]], "relaxed_in": "r²SCAN+rVV10", "before_relaxation": {"source": "a measured one from the Crystallography Open Database", "space_group": "Pa-3", "cell": {"a": 5.624}, "sites": [["C", "4a", 0, 0, 0], ["O", "8c", 0.1185, 0.1185, 0.1185]]}}, "notes_on_the_results": {"notes": ["Its volume ends 9% smaller than in the measured structure from which it began. The calculation leaves out thermal and zero-point expansion.", "The strongest bonds, judged by their lengths, form separate CO₂ groups, and the shortest contact between those is C–O at 2.98 Å.", "Another structure of this formula, one from the Materials Project in space group Cmce, lies 9 meV per atom above the crystal.", "No moments survive from a start with parallel spins.", "The band gap is direct, at Γ."]}, "run_times": {"relaxation_and_ground_state": ["r²SCAN+rVV10 single point (12 atoms, 54 k-points, spin-polarised): 6 s on 4 vCPUs (Intel Xeon).", "r²SCAN+rVV10 relaxation (12 atoms, 54 k-points, 7 steps): 8 s on 4 vCPUs (Intel Xeon).", "r²SCAN+rVV10 relaxation (12 atoms, 250 k-points, 2 steps): 4 s on 16 vCPUs (Intel Xeon).", "r²SCAN+rVV10 single point with band energies, 2 runs (12 atoms, 54 k-points): 5 s (bands at 2 k-points) and 13 s (bands at 35 k-points) on 4 vCPUs (Intel Xeon).", "Together these used 3.2 vCPU-minutes."]}}